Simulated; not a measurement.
{"material": "Cu₃Au(111) on Si₃N₄(10−10) (β-silicon nitride structure)", "family": "metal films on covalent crystals", "design": {"metal": "Cu3Au(111)", "substrate": "Si3N4(10-10)"}, "interface": "Cu₃Au(111) on Si₃N₄(10−10) (β-silicon nitride structure)", "metal_structure": "L1₂", "model": "A clean film on a clean face, at 0 K. It is strained to a common cell with at least six of its atoms to a layer, and never to a smaller one or a multiple of that, even where the two lattices match, so it usually meets the face at many different sites. The work of adhesion is the work to part them, or twice the metal's surface energy if that is less. The contact angle follows from it by the Young–Dupré equation.", "method": "r²SCAN+rVV10 with PAW at 450 eV, in the DFT code. The learned potential PET-MAD searched for the face's reconstruction and the film's placing, and DFT relaxed the lowest that it found, with the ceramic's lower half held and the film's outer layers rigid. There is no dipole correction. Each material's crystal and surface energy, and an insulator's band edges, were calculated once beforehand, and aren't among this design's timed runs.", "check_against_measurements": {"summary": "This method failed its check. The work of adhesion was compared with published wetting, mostly read at second hand. Nearly all is of liquid drops, whose works were divided by 0.78, the median ratio of the liquids' measured tensions to the calculated surface energies. On 27 pairs, changes were 0.65 J/m² off, where 0.45 was allowed and predicting none gives 0.61, and the values were 0.7 J/m² too high on average, perhaps because the measured faces were oxidised. Changes of metal on one crystal were 0.44 off, against 0.70, and changes of crystal 0.92, against 0.36. The angle was not scored, and the height and the barrier are unchecked. Only six of the listed crystals were compared, and no film of Sb, Bi or a compound.", "properties": {}}, "known_limit": "The work to part is the strained film's, while the metal's surface energy is the unstrained one. The contact angle, the cap on the work of adhesion and any interface energy therefore mix the two, and may be biased where the strain changes the film's area by over 5%, as it does in this cell. The size of that bias wasn't calculated.", "warnings": ["The film is perfectly ordered, and none of its elements is let gather at a face. Its contact angle is only formal."], "work_of_adhesion_J_per_m2": 1.55, "work_to_part_J_per_m2": 1.55, "work_to_part_before_sides_relax_J_per_m2": 2.38, "work_to_part_by_PET_MAD_J_per_m2": 1.08, "given_back_as_sides_relax_J_per_m2": {"film": 0.26, "ceramic": 0.57}, "contact_angle_degrees": 93, "metal_surface_energy_J_per_m2": 1.63, "ceramic_surface_energy_mean_of_both_faces_J_per_m2": 2.86, "first_layer_above_highest_ceramic_atom_angstrom": 1.95, "first_layer_to_nearest_ceramic_atom": {"Au–Si": {"least_angstrom": 2.46, "mean_angstrom": 3.07, "film_atoms": 6, "film_atoms_near_the_least": 2, "near_means_within_angstrom": 0.35}, "Au–N": {"least_angstrom": 2.26, "mean_angstrom": 2.81, "film_atoms": 6, "film_atoms_near_the_least": 2, "near_means_within_angstrom": 0.35}, "Cu–Si": {"least_angstrom": 2.27, "mean_angstrom": 2.97, "film_atoms": 18, "film_atoms_near_the_least": 4, "near_means_within_angstrom": 0.35}, "Cu–N": {"least_angstrom": 1.97, "mean_angstrom": 2.79, "film_atoms": 18, "film_atoms_near_the_least": 4, "near_means_within_angstrom": 0.35}}, "in_the_top_angstrom_of_a_cell_of_the_bare_face": "3 N and 3 Si", "area_angstrom2": 132.3, "film_principal_strains": [-0.0365, -0.0428], "angle_as_laid_between_film_shortest_in_plane_bond_and_face_shortest_repeat_degrees": 30.2, "k_mesh": [3, 2, 1], "electron_barrier_with_HSE06_edges_eV": 3.48, "ceramic_HSE06_gap_on_its_mesh_eV": 5.77, "barrier_range_over_the_middle_atoms_eV": 0.9, "barrier_definition": "The bulk's HSE06 conduction edge, lined up on the electrostatic potential at the slab's middle atoms, less the slab's r²SCAN+rVV10 Fermi level. The range is the span of those atoms' line-ups. That span is between single sites of a thin, relaxed slab, and isn't the mean's error. In 173 test designs the innermost atoms alone moved the mean by at most about 0.25 eV.", "bulk_HSE06_and_r2SCAN_edges_seconds_on_16_CPUs": 40, "crystals": ["Cu₃Au is indexed in Pm-3m, with a = 3.716 Å, as DFT relaxed it. It started from the Crystallography Open Database's entry 9013496, which PET-MAD relaxed first."], "structure_relaxed_by_PET_MAD": {"cell_angstrom": [[0.0, 8.712, 0.0], [-15.19, 0.0, 0.0], [0.0, 0.0, 31.309]], "elements": ["Si", "Si", "Si", "Si", "Si", "Si", "N", "N", "N", "N", "N", "N", "N", "N", "N", "N", "N", "N", "N", "N", "N", "N", "N", "N", "Si", "Si", "Si", "Si", "Si", "Si", "Si", "Si", "Si", "Si", "Si", "Si", "N", "N", "N", "N", "N", "N", "N", "N", "N", "N", "N", "N", "Si", "Si", "Si", "Si", "Si", "Si", "Si", "Si", "Si", "Si", "Si", "Si", "N", "N", "N", "N", "N", "N", "N", "N", "N", "N", "N", "N", "N", "N", "N", "N", "N", "N", "Si", "Si", "Si", "Si", "Si", "Si", "Si", "Si", "Si", "Si", "Si", "Si", "N", "N", "N", "N", "N", "N", "N", "N", "N", "N", "N", "N", "N", "N", "N", "N", "N", "N", "Si", "Si", "Si", "Si", "Si", "Si", "Si", "Si", "Si", "Si", "Si", "Si", "N", "N", "N", "N", "N", "N", "N", "N", "N", "N", "N", "N", "Si", "Si", "Si", "Si", "Si", "Si", "Si", "Si", "Si", "Si", "Si", "Si", "N", "N", "N", "N", "N", "N", "N", "N", "N", "N", "N", "N", "N", "N", "N", "N", "N", "N", "Si", "Si", "Si", "Si", "Si", "Si", "Cu", "Cu", "Cu", "Cu", "Cu", "Cu", "Cu", "Cu", "Cu", "Cu", "Cu", "Cu", "Cu", "Cu", "Cu", "Cu", "Cu", "Cu", "Au", "Au", "Au", "Au", "Au", "Au", "Cu", "Cu", "Cu", "Cu", "Cu", "Cu", "Cu", "Cu", "Cu", "Cu", "Cu", "Cu", "Cu", "Cu", "Cu", "Cu", "Cu", "Cu", "Au", "Au", "Au", "Au", "Au", "Au", "Cu", "Cu", "Cu", "Cu", "Cu", "Cu", "Cu", "Cu", "Cu", "Cu", "Cu", "Cu", "Cu", "Cu", "Cu", "Cu", "Cu", "Cu", "Au", "Au", "Au", "Au", "Au", "Au", "Cu", "Cu", "Cu", "Cu", "Cu", "Cu", "Cu", "Cu", "Cu", "Cu", "Cu", "Cu", "Cu", "Cu", "Cu", "Cu", "Cu", "Cu", "Au", "Au", "Au", "Au", "Au", "Au"], "positions_angstrom": [[-6.897, 0.726, 6.013], [-14.492, 0.726, 6.013], [-6.897, 3.63, 6.013], [-14.492, 3.63, 6.013], [-6.897, 6.534, 6.013], [-14.492, 6.534, 6.013], [-3.353, 2.177, 5.623], [-10.948, 2.177, 5.623], [-3.353, 5.081, 5.623], [-10.948, 5.081, 5.623], [-3.353, 7.985, 5.623], [-10.948, 7.985, 5.623], [-6.223, 2.178, 5.5], [-13.818, 2.178, 5.5], [-6.223, 5.082, 5.5], [-13.818, 5.082, 5.5], [-6.223, 7.986, 5.5], [-13.818, 7.986, 5.5], [-0.947, 0.726, 6.26], [-8.542, 0.726, 6.26], [-0.947, 3.63, 6.26], [-8.542, 3.63, 6.26], [-0.947, 6.534, 6.26], [-8.542, 6.534, 6.26], [-1.952, 2.178, 6.452], [-9.547, 2.178, 6.452], [-1.952, 5.082, 6.452], [-9.547, 5.082, 6.452], [-1.952, 7.986, 6.452], [-9.547, 7.986, 6.452], [-4.714, 2.178, 6.474], [-12.309, 2.178, 6.474], [-4.714, 5.082, 6.474], [-12.309, 5.082, 6.474], [-4.714, 7.986, 6.474], [-12.309, 7.986, 6.474], [-5.263, 0.726, 7.446], [-12.858, 0.726, 7.446], [-5.263, 3.63, 7.446], [-12.858, 3.63, 7.446], [-5.263, 6.534, 7.446], [-12.858, 6.534, 7.446], [-2.349, 2.178, 8.165], [-9.944, 2.178, 8.165], [-2.349, 5.082, 8.165], [-9.944, 5.082, 8.165], [-2.349, 7.986, 8.165], [-9.944, 7.986, 8.165], [-2.426, 0.726, 9.063], [-10.021, 0.726, 9.063], [-2.426, 3.63, 9.063], [-10.021, 3.63, 9.063], [-2.426, 6.534, 9.063], [-10.021, 6.534, 9.063], [-5.419, 0.726, 9.233], [-13.014, 0.726, 9.233], [-5.419, 3.63, 9.233], [-13.014, 3.63, 9.233], [-5.419, 6.534, 9.233], [-13.014, 6.534, 9.233], [-6.279, 2.178, 9.655], [-13.874, 2.178, 9.655], [-6.279, 5.082, 9.655], [-13.874, 5.082, 9.655], [-6.279, 7.986, 9.655], [-13.874, 7.986, 9.655], [-1.037, 0.726, 10.09], [-8.632, 0.726, 10.09], [-1.037, 3.63, 10.09], [-8.632, 3.63, 10.09], [-1.037, 6.534, 10.09], [-8.632, 6.534, 10.09], [-3.875, 0.726, 10.01], [-11.47, 0.726, 10.01], [-3.875, 3.63, 10.01], [-11.47, 3.63, 10.01], [-3.875, 6.534, 10.01], [-11.47, 6.534, 10.01], [-0.212, 2.178, 10.495], [-7.807, 2.178, 10.495], [-0.212, 5.082, 10.495], [-7.807, 5.082, 10.495], [-0.212, 7.986, 10.495], [-7.807, 7.986, 10.495], [-3.643, 0.73, 11.732], [-11.252, 0.726, 11.73], [-3.652, 3.627, 11.729], [-11.242, 3.624, 11.732], [-3.644, 6.529, 11.727], [-11.242, 6.538, 11.728], [-15.187, 2.184, 12.202], [-7.59, 2.175, 12.2], [-15.161, 5.08, 12.24], [-7.592, 5.083, 12.2], [-15.189, 7.989, 12.202], [-7.564, 7.993, 12.237], [-2.817, 2.182, 12.176], [-10.415, 2.171, 12.171], [-2.815, 5.079, 12.178], [-10.426, 5.086, 12.195], [-2.828, 7.982, 12.199], [-10.412, 7.988, 12.177], [-5.181, 0.737, 12.529], [-12.792, 0.728, 12.518], [-5.195, 3.626, 12.509], [-12.778, 3.618, 12.536], [-5.185, 6.523, 12.516], [-12.782, 6.545, 12.52], [-6.052, 2.186, 12.964], [-13.651, 2.169, 12.973], [-6.047, 5.071, 12.95], [-13.592, 5.083, 12.965], [-5.995, 7.986, 12.958], [-13.646, 7.995, 12.958], [-1.413, 2.18, 13.198], [-9.01, 2.172, 13.188], [-1.417, 5.075, 13.202], [-9.005, 5.078, 13.199], [-1.408, 7.988, 13.208], [-9.011, 7.992, 13.196], [-1.494, 0.737, 14.129], [-9.062, 0.727, 14.133], [-1.468, 3.629, 14.14], [-9.091, 3.615, 14.112], [-1.434, 6.521, 14.14], [-9.023, 6.545, 14.129], [-6.368, 2.203, 14.668], [-13.984, 2.153, 14.673], [-6.33, 5.054, 14.653], [-13.618, 5.089, 14.784], [-6.017, 7.98, 14.776], [-13.946, 8.007, 14.657], [-6.526, 0.81, 15.684], [-14.091, 0.717, 15.672], [-6.496, 3.635, 15.66], [-14.128, 3.545, 15.69], [-6.504, 6.446, 15.651], [-14.109, 6.623, 15.664], [-1.767, 0.742, 15.851], [-9.375, 0.735, 15.85], [-1.781, 3.624, 15.857], [-9.379, 3.615, 15.826], [-1.747, 6.524, 15.857], [-9.345, 6.546, 15.841], [-2.69, 2.182, 16.23], [-10.286, 2.177, 16.227], [-2.681, 5.088, 16.174], [-10.334, 5.091, 16.056], [-2.731, 7.98, 16.085], [-10.272, 7.98, 16.165], [-5.036, 0.764, 16.593], [-12.646, 0.714, 16.677], [-5.072, 3.636, 16.737], [-12.633, 3.59, 16.591], [-5.032, 6.499, 16.623], [-12.631, 6.571, 16.631], [-0.288, 0.688, 16.635], [-7.884, 0.709, 16.629], [-0.293, 3.654, 16.643], [-7.896, 3.676, 16.595], [-0.26, 6.535, 16.651], [-7.853, 6.543, 16.627], [-4.162, 2.156, 17.126], [-11.774, 2.175, 17.1], [-4.136, 5.087, 17.07], [-12.023, 5.08, 16.069], [-4.422, 7.988, 16.071], [-11.736, 7.998, 17.05], [-9.534, 15.199, 19.283], [-22.245, 10.835, 19.366], [-14.762, 15.196, 18.556], [-12.01, 10.953, 19.398], [-19.885, 15.117, 19.338], [-17.168, 10.889, 19.224], [-12.065, 15.292, 19.168], [-9.544, 10.908, 19.258], [-17.106, 15.284, 19.252], [-14.519, 10.919, 19.244], [-22.364, 15.307, 18.503], [-19.571, 10.828, 19.418], [-10.772, 13.121, 19.312], [-8.218, 8.867, 18.492], [-15.809, 12.907, 18.513], [-13.296, 8.792, 19.248], [-20.882, 12.857, 18.851], [-18.389, 8.719, 19.274], [-10.721, 8.703, 19.226], [-8.251, 12.989, 18.737], [-15.815, 8.796, 18.826], [-13.366, 13.161, 19.324], [-20.983, 8.656, 19.37], [-18.329, 13.132, 19.26], [-9.435, 9.532, 21.393], [-22.021, 13.996, 20.697], [-14.55, 9.534, 21.362], [-11.977, 13.898, 21.443], [-19.62, 9.532, 21.529], [-17.046, 13.907, 21.437], [-11.982, 9.511, 21.499], [-9.37, 13.879, 21.371], [-17.04, 9.525, 21.349], [-14.562, 13.924, 21.44], [-22.123, 9.561, 21.53], [-19.58, 13.888, 21.522], [-10.701, 7.343, 21.483], [-8.198, 11.785, 21.355], [-15.776, 7.397, 21.145], [-13.279, 11.704, 21.494], [-20.854, 7.34, 21.545], [-18.33, 11.72, 21.5], [-10.716, 11.712, 21.522], [-8.154, 7.374, 21.279], [-15.815, 11.744, 21.339], [-13.273, 7.347, 21.402], [-20.89, 11.786, 21.429], [-18.319, 7.355, 21.458], [-12.004, 8.086, 23.664], [-9.472, 12.442, 23.664], [-17.067, 8.086, 23.664], [-14.536, 12.442, 23.664], [-22.131, 8.086, 23.664], [-19.599, 12.442, 23.664], [-9.472, 8.086, 23.664], [-22.131, 12.442, 23.664], [-14.536, 8.086, 23.664], [-12.004, 12.442, 23.664], [-19.599, 8.086, 23.664], [-17.067, 12.442, 23.664], [-10.738, 10.264, 23.664], [-8.206, 14.62, 23.664], [-15.801, 10.264, 23.664], [-13.27, 14.62, 23.664], [-20.865, 10.264, 23.664], [-18.333, 14.62, 23.664], [-10.738, 14.62, 23.664], [-8.206, 10.264, 23.664], [-15.801, 14.62, 23.664], [-13.27, 10.264, 23.664], [-20.865, 14.62, 23.664], [-18.333, 10.264, 23.664], [-9.472, 15.346, 25.809], [-22.131, 10.99, 25.809], [-14.536, 15.346, 25.809], [-12.004, 10.99, 25.809], [-19.599, 15.346, 25.809], [-17.067, 10.99, 25.809], [-12.004, 15.346, 25.809], [-9.472, 10.99, 25.809], [-17.067, 15.346, 25.809], [-14.536, 10.99, 25.809], [-22.131, 15.346, 25.809], [-19.599, 10.99, 25.809], [-10.738, 13.168, 25.809], [-8.206, 8.812, 25.809], [-15.801, 13.168, 25.809], [-13.27, 8.812, 25.809], [-20.865, 13.168, 25.809], [-18.333, 8.812, 25.809], [-10.738, 8.812, 25.809], [-8.206, 13.168, 25.809], [-15.801, 8.812, 25.809], [-13.27, 13.168, 25.809], [-20.865, 8.812, 25.809], [-18.333, 13.168, 25.809]]}, "structure_relaxed_by_DFT": {"cell_angstrom": [[0.0, 8.712, 0.0], [-15.19, 0.0, 0.0], [0.0, 0.0, 31.309]], "elements": ["Si", "Si", "Si", "Si", "Si", "Si", "N", "N", "N", "N", "N", "N", "N", "N", "N", "N", "N", "N", "N", "N", "N", "N", "N", "N", "Si", "Si", "Si", "Si", "Si", "Si", "Si", "Si", "Si", "Si", "Si", "Si", "N", "N", "N", "N", "N", "N", "N", "N", "N", "N", "N", "N", "Si", "Si", "Si", "Si", "Si", "Si", "Si", "Si", "Si", "Si", "Si", "Si", "N", "N", "N", "N", "N", "N", "N", "N", "N", "N", "N", "N", "N", "N", "N", "N", "N", "N", "Si", "Si", "Si", "Si", "Si", "Si", "Si", "Si", "Si", "Si", "Si", "Si", "N", "N", "N", "N", "N", "N", "N", "N", "N", "N", "N", "N", "N", "N", "N", "N", "N", "N", "Si", "Si", "Si", "Si", "Si", "Si", "Si", "Si", "Si", "Si", "Si", "Si", "N", "N", "N", "N", "N", "N", "N", "N", "N", "N", "N", "N", "Si", "Si", "Si", "Si", "Si", "Si", "Si", "Si", "Si", "Si", "Si", "Si", "N", "N", "N", "N", "N", "N", "N", "N", "N", "N", "N", "N", "N", "N", "N", "N", "N", "N", "Si", "Si", "Si", "Si", "Si", "Si", "Cu", "Cu", "Cu", "Cu", "Cu", "Cu", "Cu", "Cu", "Cu", "Cu", "Cu", "Cu", "Cu", "Cu", "Cu", "Cu", "Cu", "Cu", "Au", "Au", "Au", "Au", "Au", "Au", "Cu", "Cu", "Cu", "Cu", "Cu", "Cu", "Cu", "Cu", "Cu", "Cu", "Cu", "Cu", "Cu", "Cu", "Cu", "Cu", "Cu", "Cu", "Au", "Au", "Au", "Au", "Au", "Au", "Cu", "Cu", "Cu", "Cu", "Cu", "Cu", "Cu", "Cu", "Cu", "Cu", "Cu", "Cu", "Cu", "Cu", "Cu", "Cu", "Cu", "Cu", "Au", "Au", "Au", "Au", "Au", "Au", "Cu", "Cu", "Cu", "Cu", "Cu", "Cu", "Cu", "Cu", "Cu", "Cu", "Cu", "Cu", "Cu", "Cu", "Cu", "Cu", "Cu", "Cu", "Au", "Au", "Au", "Au", "Au", "Au"], "positions_angstrom": [[-6.897, 0.726, 6.013], [-14.492, 0.726, 6.013], [-6.897, 3.63, 6.013], [-14.492, 3.63, 6.013], [-6.897, 6.534, 6.013], [-14.492, 6.534, 6.013], [-3.353, 2.177, 5.623], [-10.948, 2.177, 5.623], [-3.353, 5.081, 5.623], [-10.948, 5.081, 5.623], [-3.353, 7.985, 5.623], [-10.948, 7.985, 5.623], [-6.223, 2.178, 5.5], [-13.818, 2.178, 5.5], [-6.223, 5.082, 5.5], [-13.818, 5.082, 5.5], [-6.223, 7.986, 5.5], [-13.818, 7.986, 5.5], [-0.947, 0.726, 6.26], [-8.542, 0.726, 6.26], [-0.947, 3.63, 6.26], [-8.542, 3.63, 6.26], [-0.947, 6.534, 6.26], [-8.542, 6.534, 6.26], [-1.952, 2.178, 6.452], [-9.547, 2.178, 6.452], [-1.952, 5.082, 6.452], [-9.547, 5.082, 6.452], [-1.952, 7.986, 6.452], [-9.547, 7.986, 6.452], [-4.714, 2.178, 6.474], [-12.309, 2.178, 6.474], [-4.714, 5.082, 6.474], [-12.309, 5.082, 6.474], [-4.714, 7.986, 6.474], [-12.309, 7.986, 6.474], [-5.263, 0.726, 7.446], [-12.858, 0.726, 7.446], [-5.263, 3.63, 7.446], [-12.858, 3.63, 7.446], [-5.263, 6.534, 7.446], [-12.858, 6.534, 7.446], [-2.349, 2.178, 8.165], [-9.944, 2.178, 8.165], [-2.349, 5.082, 8.165], [-9.944, 5.082, 8.165], [-2.349, 7.986, 8.165], [-9.944, 7.986, 8.165], [-2.426, 0.726, 9.063], [-10.021, 0.726, 9.063], [-2.426, 3.63, 9.063], [-10.021, 3.63, 9.063], [-2.426, 6.534, 9.063], [-10.021, 6.534, 9.063], [-5.419, 0.726, 9.233], [-13.014, 0.726, 9.233], [-5.419, 3.63, 9.233], [-13.014, 3.63, 9.233], [-5.419, 6.534, 9.233], [-13.014, 6.534, 9.233], [-6.279, 2.178, 9.655], [-13.874, 2.178, 9.655], [-6.279, 5.082, 9.655], [-13.874, 5.082, 9.655], [-6.279, 7.986, 9.655], [-13.874, 7.986, 9.655], [-1.037, 0.726, 10.09], [-8.632, 0.726, 10.09], [-1.037, 3.63, 10.09], [-8.632, 3.63, 10.09], [-1.037, 6.534, 10.09], [-8.632, 6.534, 10.09], [-3.875, 0.726, 10.01], [-11.47, 0.726, 10.01], [-3.875, 3.63, 10.01], [-11.47, 3.63, 10.01], [-3.875, 6.534, 10.01], [-11.47, 6.534, 10.01], [-0.212, 2.178, 10.495], [-7.807, 2.178, 10.495], [-0.212, 5.082, 10.495], [-7.807, 5.082, 10.495], [-0.212, 7.986, 10.495], [-7.807, 7.986, 10.495], [-3.639, 0.733, 11.732], [-11.245, 0.729, 11.73], [-3.647, 3.631, 11.73], [-11.236, 3.628, 11.732], [-3.64, 6.535, 11.727], [-11.236, 6.539, 11.728], [-15.184, 2.183, 12.198], [-7.586, 2.176, 12.197], [-15.162, 5.081, 12.233], [-7.586, 5.082, 12.198], [-15.185, 7.99, 12.198], [-7.565, 7.992, 12.231], [-2.812, 2.186, 12.172], [-10.408, 2.175, 12.17], [-2.811, 5.084, 12.176], [-10.414, 5.088, 12.19], [-2.818, 7.986, 12.192], [-10.406, 7.989, 12.177], [-5.182, 0.739, 12.517], [-12.79, 0.732, 12.502], [-5.193, 3.63, 12.5], [-12.779, 3.624, 12.518], [-5.185, 6.53, 12.504], [-12.782, 6.545, 12.504], [-6.047, 2.189, 12.962], [-13.646, 2.174, 12.964], [-6.041, 5.076, 12.95], [-13.596, 5.086, 12.955], [-5.999, 7.99, 12.954], [-13.64, 7.998, 12.95], [-1.408, 2.184, 13.196], [-9.003, 2.178, 13.189], [-1.414, 5.082, 13.201], [-8.995, 5.08, 13.2], [-1.402, 7.996, 13.206], [-9.007, 7.993, 13.198], [-1.488, 0.741, 14.128], [-9.048, 0.731, 14.128], [-1.458, 3.634, 14.133], [-9.08, 3.621, 14.116], [-1.423, 6.531, 14.135], [-9.007, 6.544, 14.129], [-6.365, 2.206, 14.66], [-13.976, 2.162, 14.657], [-6.33, 5.064, 14.646], [-13.646, 5.093, 14.754], [-6.044, 7.987, 14.754], [-13.943, 8.01, 14.642], [-6.515, 0.806, 15.671], [-14.072, 0.723, 15.662], [-6.479, 3.641, 15.66], [-14.114, 3.56, 15.67], [-6.493, 6.459, 15.646], [-14.097, 6.619, 15.643], [-1.743, 0.753, 15.856], [-9.368, 0.737, 15.846], [-1.771, 3.632, 15.852], [-9.355, 3.613, 15.836], [-1.731, 6.526, 15.853], [-9.323, 6.551, 15.845], [-2.672, 2.186, 16.226], [-10.27, 2.182, 16.22], [-2.674, 5.097, 16.143], [-10.304, 5.093, 16.066], [-2.702, 7.989, 16.093], [-10.262, 7.978, 16.133], [-5.016, 0.772, 16.559], [-12.622, 0.72, 16.639], [-5.052, 3.642, 16.702], [-12.61, 3.594, 16.548], [-5.005, 6.499, 16.581], [-12.608, 6.581, 16.583], [-0.262, 0.692, 16.635], [-7.872, 0.71, 16.621], [-0.277, 3.66, 16.63], [-7.872, 3.681, 16.61], [-0.24, 6.534, 16.639], [-7.831, 6.545, 16.637], [-4.148, 2.171, 17.134], [-11.756, 2.18, 17.118], [-4.119, 5.084, 17.079], [-11.986, 5.085, 16.085], [-4.387, 7.994, 16.09], [-11.716, 8.005, 17.056], [-9.539, 15.18, 19.23], [-22.211, 10.829, 19.324], [-14.709, 15.208, 18.527], [-12.002, 10.935, 19.379], [-19.82, 15.138, 19.312], [-17.144, 10.883, 19.204], [-12.059, 15.28, 19.184], [-9.513, 10.882, 19.272], [-17.044, 15.265, 19.261], [-14.503, 10.912, 19.209], [-22.349, 15.288, 18.539], [-19.553, 10.817, 19.392], [-10.767, 13.115, 19.282], [-8.198, 8.854, 18.476], [-15.785, 12.916, 18.499], [-13.284, 8.766, 19.21], [-20.863, 12.904, 18.94], [-18.365, 8.688, 19.248], [-10.706, 8.69, 19.194], [-8.235, 12.979, 18.767], [-15.803, 8.782, 18.86], [-13.348, 13.15, 19.279], [-20.955, 8.65, 19.309], [-18.3, 13.122, 19.225], [-9.443, 9.522, 21.386], [-22.049, 13.959, 20.819], [-14.535, 9.53, 21.323], [-11.984, 13.89, 21.412], [-19.608, 9.512, 21.482], [-17.046, 13.89, 21.418], [-11.976, 9.503, 21.465], [-9.374, 13.876, 21.34], [-17.036, 9.514, 21.336], [-14.562, 13.919, 21.391], [-22.124, 9.548, 21.471], [-19.585, 13.867, 21.472], [-10.699, 7.336, 21.45], [-8.189, 11.776, 21.345], [-15.778, 7.39, 21.206], [-13.272, 11.7, 21.451], [-20.861, 7.333, 21.484], [-18.316, 11.711, 21.462], [-10.711, 11.711, 21.482], [-8.159, 7.38, 21.19], [-15.804, 11.737, 21.3], [-13.274, 7.345, 21.377], [-20.875, 11.752, 21.405], [-18.324, 7.336, 21.422], [-12.004, 8.08, 23.606], [-9.472, 12.436, 23.606], [-17.068, 8.08, 23.606], [-14.536, 12.436, 23.606], [-22.131, 8.08, 23.606], [-19.599, 12.436, 23.606], [-9.472, 8.08, 23.606], [-22.131, 12.436, 23.606], [-14.536, 8.08, 23.606], [-12.004, 12.436, 23.606], [-19.599, 8.08, 23.606], [-17.068, 12.436, 23.606], [-10.738, 10.258, 23.606], [-8.207, 14.614, 23.606], [-15.802, 10.258, 23.606], [-13.27, 14.614, 23.606], [-20.865, 10.258, 23.606], [-18.333, 14.614, 23.606], [-10.738, 14.614, 23.606], [-8.207, 10.258, 23.606], [-15.802, 14.614, 23.606], [-13.27, 10.258, 23.606], [-20.865, 14.614, 23.606], [-18.333, 10.258, 23.606], [-9.472, 15.34, 25.751], [-22.131, 10.984, 25.751], [-14.536, 15.34, 25.751], [-12.004, 10.984, 25.751], [-19.599, 15.34, 25.751], [-17.068, 10.984, 25.751], [-12.004, 15.34, 25.751], [-9.472, 10.984, 25.751], [-17.068, 15.34, 25.751], [-14.536, 10.984, 25.751], [-22.131, 15.34, 25.751], [-19.599, 10.984, 25.751], [-10.738, 13.162, 25.751], [-8.207, 8.806, 25.751], [-15.802, 13.162, 25.751], [-13.27, 8.806, 25.751], [-20.865, 13.162, 25.751], [-18.333, 8.806, 25.751], [-10.738, 8.806, 25.751], [-8.207, 13.162, 25.751], [-15.802, 8.806, 25.751], [-13.27, 13.162, 25.751], [-20.865, 8.806, 25.751], [-18.333, 13.162, 25.751]]}, "notes_on_the_results": {"warnings": ["The ceramic's top, from which the height is taken, is at its highest Si, and 0.41 Å above the bare face's. Of the atoms in its outer 1 Å, 4 of 18 Si have risen by 0.84 to 0.92 Å, 5 of 18 N have risen by 0.12 to 0.26 Å, 4 of 18 Si have sunk by 0.10 to 0.13 Å and 4 of 18 N have sunk by 0.14 to 0.17 Å. The rest have kept their heights within 0.1 Å."]}, "run_times": ["search of a film's placings with PET-MAD (264 atoms): 417 s on 16 vCPUs (Intel Xeon).", "r²SCAN+rVV10 relaxation of a slab, 5 runs (96 to 264 atoms): 116 to 2,295 s each on 16 vCPUs (AMD EPYC, Intel Xeon).", "r²SCAN+rVV10 levels of a slab (264 atoms): 346 s on 16 vCPUs (Intel Xeon)."]}